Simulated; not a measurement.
{"formula": "SrTe3O8", "space_group": "P4_2/m", "property": "doping limits", "method": {"name": "r²SCAN supercells of the charged native defects, at one k-point, corrected for their size, and set against HSE06's band edges", "program": "VASP 6.6.1, with our DFT code for the band edges and the permittivity, and pydefect 0.10.1 for the correction", "known_error": "Where two crystals' limits differed by 0.75 eV or more, the one with the lower value had reached the higher measured carrier density in 26 of 26 p-type pairs, mostly against three oxides, and 36 of 47 n-type ones, and in wide gaps the limits can be too hopeful by 0.7 eV or more."}, "notes": ["The limits are from vacancies of Sr, Te and O; interstitial Sr, Te and O; the antisites Sr on Te, Sr on O, Te on Sr, Te on O, O on Sr and O on Te. Net charges are in brackets, with any spin. The elements' usual charges are no guide here, so each is taken with its electrons paired at growing charges of both signs, up to one that is too great for it, and beyond 4 only as far as its ions' full charges lead. One that involves only Sr keeps its usual charge, though. Unpaired electrons are tried where one of those states has a level for them. A listed state needn't be the defect's stable one anywhere in the gap, and at a high charge may include carriers that the host traps beside it. A defect that rebuilds its bonds in a way that wasn't calculated may cost less, which would make a limit too hopeful. The supercell has 48 atoms, and its images lie 9.6 Å apart. There, at one mean-value k-point, away from Γ, VASP relaxed 221 defect structures with PBEsol, and then, with r²SCAN, each defect's best at each charge that it held. A relaxation stops, often at its first step in the second functional, once it is predicted to gain under 4 meV more in the first or 8 meV in the second, and that gain is counted. One that runs out of steps may have up to 50 meV left. The size correction (after Kumagai and Oba) uses a static permittivity of 19 to 30 by axis.", "A limit is the Fermi level at which the first of these native defects costs nothing, and says nothing of whether a dopant dissolves or is shallow.", "The remaining notes are on the crystal's structure and ground state.", "The gap in r²SCAN is typically 20 to 30% too narrow, by our tests."], "caution": "Some of these results are doubtful; see the notes after them.", "structure": {"cell": {"a": 6.87, "c": 6.776}, "sites": [["Sr", "2e", 0, 0, 0.25], ["Te", "2c", 0, 0.5, 0], ["Te", "4j", 0.436, 0.2169, 0], ["O", "4j", 0.119, 0.2453, 0], ["O", "4j", 0.3231, 0.9541, 0], ["O", "8k", 0.1852, 0.5901, 0.1947]], "relaxed_in": "r²SCAN", "starting_structure": "a measured one from the Crystallography Open Database"}, "values": {"host_band_gap_eV": 3.72, "p_type_limit_above_valence_band_eV": 1.12, "n_type_limit_below_conduction_band_eV": 1.61, "growth_for_these_limits": "the best for each doping"}, "ground_state": {"method": "r²SCAN", "program": "our DFT code", "energy_above_hull_meV_per_atom": 0, "magnetic_order": "none"}, "notes_on_the_results": {"notes": ["Aligned by the mean electrostatic potential, HSE06's valence-band top lies 0.51 eV below r²SCAN's, and its conduction-band bottom 0.28 eV above r²SCAN's, whose gap is 2.93 eV with the supercell's settings. These values leave out spin–orbit coupling, which narrows the ground state's gap by 0.03 eV. The chemical potentials are bounded by the crystal's competing phases, calculated in our DFT code with r²SCAN at 0 K, and by O₂ at 1000 K and 1 bar, with free energies from CODATA and the NIST-JANAF tables. Any lower form of its own formula is ignored.", "p-type limit: 1.12 eV, counted from the valence-band top into the gap. With the Fermi level there, Te on Sr (2+) costs nothing. This is in the growth that favours p-type doping most, with chemical potentials, counted from the elements at 0 K, of −6.25 eV for Sr, −1.12 eV for Te and −1.10 eV for O, in equilibrium with O₂ gas at 1000 K and 1 bar and solid SrTeO₄ from the Materials Project.", "In that growth, with the Fermi level at the valence-band top, the formation energies, in the order in which the donors would pin it, are −2.25 eV for Te on Sr (2+), −1.86 eV for the O vacancy (2+), −3.78 eV for Te on O (6+), −2.46 eV for Te on O (5+, spin 1/2), −1.44 eV for interstitial Te (4+), −1.32 eV for Te on O (4+), −1.79 eV for Te on O (7+, spin 1/2), −0.23 eV for the O vacancy (+, spin 1/2), −1.85 eV for Te on O (8+), −0.41 eV for interstitial O (2+), −0.67 eV for Sr on O (4+), 0.28 eV for Te on O (3+, spin 1/2), 0.50 eV for interstitial Te (3+, spin 1/2), 1.11 eV for Sr on O (3+, spin 1/2), 0.95 eV for interstitial Sr (2+), 2.56 eV for Sr on Te (4+), 1.73 eV for Te on O (2+), 0.91 eV for interstitial O (+, spin 1/2), 1.85 eV for interstitial Te (2+), 1.95 eV for Sr on O (2+), 5.06 eV for interstitial O (4+), 6.56 eV for O on Te (4+), 5.26 eV for Sr on Te (2+), 6.55 eV for O on Te (2+), 4.80 eV for interstitial Te (+, spin 1/2), 6.24 eV for Sr on Te (+, spin 1/2) and 6.92 eV for O on Te (+, spin 1/2). Where a defect costs more at a greater charge, by these energies it never takes that charge with the Fermi level in the gap. For interstitial Te (6+), a lower form of Sr on O (4+), a lower form of O on Te (4+) and O on Te (3+) there is only a rough estimate from PBEsol, by which each would pin the Fermi level later. Te on Sr (2+) has 5 O at 1.92 to 2.69 Å, where Sr had 8 O at 2.53 to 2.81 Å (of which 4 O are now 3.21 to 3.66 Å away), and lies 1.2 Å off the site, and one Te atom has moved 1.1 Å away from the defect's site.", "n-type limit: 1.61 eV, counted from the conduction-band bottom into the gap. With the Fermi level there, the Sr vacancy (2−) costs nothing. This is in the growth that favours n-type doping most, with chemical potentials, counted from the elements at 0 K, of −6.23 eV for Sr, −1.02 eV for Te and −1.14 eV for O, in equilibrium with solid SrTe₂O₅ (structure by analogy) and solid Sr₃Te₄O₁₁ from the Materials Project. The limit depends on how stable solid SrTe₂O₅ really is, for which only a predicted structure was used.", "In that growth, with the Fermi level at the conduction-band bottom, the formation energies, in the order in which the acceptors would pin it, are −3.22 eV for the Sr vacancy (2−), −2.52 eV for Sr on Te (2−), −4.45 eV for the Te vacancy (6−), −2.96 eV for the Te vacancy (4−), −2.91 eV for the O vacancy (4−), −2.50 eV for Sr on Te (4−), −1.03 eV for the O vacancy (2−), −1.79 eV for O on Te (5−, spin 1/2), −1.02 eV for the Te vacancy (3−, spin 1/2), −2.00 eV for O on Te (6−), −0.64 eV for interstitial O (2−), −1.19 eV for O on Sr (4−), −1.32 eV for the Te vacancy (5−, spin 1/2), −0.03 eV for O on Sr (3−, spin 1/2), 0.10 eV for Sr on Te (−, spin 1/2), 0.42 eV for Te on Sr (4−), 0.34 eV for Sr on Te (3−, spin 1/2), 0.83 eV for O on Te (4−), 0.49 eV for O on Sr (2−), 1.04 eV for Te on Sr (3−, spin 1/2), 0.88 eV for the Te vacancy (2−), 1.43 eV for Te on Sr (2−), 3.08 eV for Te on O (4−), 2.83 eV for O on Te (3−, spin 1/2), 1.29 eV for interstitial O (−, spin 1/2), 2.78 eV for O on Te (2−), 4.13 eV for Te on O (2−), 4.38 eV for interstitial Te (2−), 2.29 eV for O on Sr (−, spin 1/2), 5.28 eV for O on Te (−, spin 1/2), 5.54 eV for Te on O (−, spin 1/2) and 5.95 eV for interstitial Te (−, spin 1/2). Where a defect costs more at a greater charge, by these energies it never takes that charge with the Fermi level in the gap. For interstitial Te (4−), interstitial O (4−), Sr on O (2−), Sr on O (4−), a lower form of Te on O (4−), Te on O (3−), a lower form of O on Te (4−), a lower form of O on Te (6−) and O on Te (8−) there is only a rough estimate from PBEsol, by which each would pin the Fermi level later. Around the Sr vacancy (2−), its 8 nearest O (at first 2.53 to 2.81 Å away) move about 0.05 Å outwards.", "HSE06 often falls short in a gap this wide. DD-RSH-CAM, a hybrid whose exact exchange follows the crystal's screening in r²SCAN, puts the band edges 4.5 eV apart, by our DFT code and without spin–orbit coupling. In oxides that is often 0.5 eV or more too wide. With its edges in place of HSE06's, the same defects would give a p-type limit of 1.60 eV and an n-type limit of 1.95 eV. In our tests on four oxides and nitrides, published n-type limits lay within about 0.2 eV of DD-RSH-CAM's, and three p-type ones between the two hybrids'.", "The Te vacancy (2+), the Te vacancy (+), the O vacancy (4+), the O vacancy (3+), interstitial O (3+), Sr on Te (3+), Te on Sr (4+), Te on Sr (3+), O on Sr (2+), O on Sr (+), O on Te (5+) and the Te vacancy (−) are left out, since each doesn't hold that charge here, and takes electrons from the valence band or from distant atoms. The O vacancy (−), the O vacancy (3−) and Te on Sr (−) are left out, since each doesn't hold that charge here, and gives electrons to the conduction band or to distant atoms. Whether a defect holds a charge was tested only in PBEsol or r²SCAN, so a state that is left out might be held with the Fermi level between r²SCAN's band edge and HSE06's. One of the runs for each of Sr on Te (4−) and O on Te (8−) gave no usable energy, so a cheaper form may have been missed. A hole or an electron in a wide orbital that is made of a band's own states is taken to move with that band's edge from r²SCAN to HSE06. The formation energies above include that change, which is 2.04 eV for interstitial O (4+) and 0.51 eV for Te on O (7+, spin 1/2)."]}, "run_times": {"this_property": ["Our DFT code, r²SCAN single point (24 atoms, 36 k-points): 11 s on 4 vCPUs (Intel Xeon).", "Our DFT code, HSE06 single point with band energies (24 atoms, 36 k-points, bands at 1 k-point): 76 s on 16 vCPUs (AMD EPYC).", "Our DFT code, r²SCAN single point with band energies (24 atoms, 54 k-points, bands at 4 k-points): 13 s on 4 vCPUs (AMD EPYC).", "Our DFT code, r²SCAN DFPT Γ-point phonons, permittivity and Born charges with their ground state (24 atoms, 36 k-points, further k-points of its own for the field's response): 92 s on 16 vCPUs (AMD EPYC).", "pydefect, finite-size charge corrections, 279 runs: 1 to 4 s each on 4 vCPUs, summing to 11 min.", "Our DFT code, r²SCAN DFPT permittivity and Born charges with their ground state (24 atoms, 36 k-points, further k-points of its own for the field's response): 2.5 min on 4 vCPUs (Intel Xeon 6975P-C).", "Our DFT code, RPA@r²SCAN dielectric matrix at one q-point with its ground state (24 atoms, 2 k-points, 1,334 empty bands, 150 eV screening cutoff): 47 s on 16 vCPUs (AMD EPYC).", "Our DFT code, DD-RSH-CAM single point (24 atoms, 36 k-points): 80 s on 16 vCPUs (AMD EPYC).", "Our DFT code, DD-RSH-CAM's screened stand-in single point with band energies (24 atoms, 36 k-points, bands at 1 k-point): 1.8 min on 16 vCPUs (AMD EPYC).", "Its runs, timed or not, include those on the perfect crystal, and any on an element, but not those behind its hull of competing phases."]}}